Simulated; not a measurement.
{"formula": "MnNi6Ir", "space_group": "P4/mmm", "property": "optical response and colour of a metal", "method": {"name": "r²SCAN", "program": "dft", "known_error": "In our tests on 21 metals, its reflectance near 633 nm missed the measured one by 4 percentage points in the median, but by 19 to 28 in copper, TiN and AuAl₂, and in an earlier test by 38 in VN."}, "notes": ["The spectrum is that of independent particles, without local fields or spin–orbit coupling. The free electrons' damping isn't calculated, but taken as 0.1 eV. The transitions between bands are smeared by 0.1 eV, and their lifetimes, which would smooth peaks and dips, are left out.", "A reflectance is a flat surface's at normal incidence, and the colour is that of its mirror reflection in daylight. They and ε are means over polarisations. The film is free-standing and has that mean ε, and the sunlight is AM1.5G. The sphere is far smaller than the wavelength, and a value for a range is a mean over photon energy.", "These are the figures of the magnetic order that is given, and can change much with that order. The plasma energy and colour can be far off if the moments are false.", "The lowest plasmon is taken as the first energy at which ε₁ rises through zero with an ε₂ under 2, or under 5 if that zero is sharp.", "The remaining notes are on the crystal's structure and ground state.", "The magnetic orders were compared without spin–orbit coupling, which is strong on Ir, and can change which is lowest.", "r²SCAN can give a metal moments that are too large, or that the real one lacks, and can choose the wrong order."], "structure": {"cell": {"a": 5.046, "c": 3.615}, "sites": [["Mn", "1a", 0, 0, 0], ["Ni", "2f", 0, 0.5, 0], ["Ni", "4k", 0.2512, 0.2512, 0.5], ["Ir", "1c", 0.5, 0.5, 0]], "relaxed_in": "r²SCAN", "starting_structure": "a calculated one from the Alexandria database"}, "values": {"unscreened_plasma_energy_of_free_electrons_eV": 5.47, "polarisation_of_plasmon_and_onset": "none, as they are those of the mean ε", "lowest_plasmon_eV": null, "interband_onset_eV": null, "reflectance_percent": {"450 nm": 63, "550 nm": 64, "633 nm": 66, "650 nm": 66}, "permittivity_at_633_nm": {"ε1": -9.9, "ε2": 27}, "interband_ε2": {"0.5 eV": 57, "0.75 eV": 43, "1 eV": 55, "1.25 eV": 45, "1.5 eV": 38, "2 eV": 26, "3 eV": 16, "5 eV": 5.2}, "plasmonic_quality_−ε1/ε2_at_633_nm": 0.37, "colour_CIELAB": {"L*": 84, "a*": 1, "b*": 1, "C*": 1}, "sunlight_absorbed_by_an_opaque_piece_percent": 32, "daylight_through_a_10_nm_film_percent": 17, "width_of_hyperbolic_range_eV": 0.0, "absorption_of_a_small_sphere_in_water_um2_per_um3": {"400 to 700 nm": 12, "700 to 1350 nm": 3.4}, "mean_interband_ε2_from_800_to_2500_nm": 46}, "ground_state": {"method": "r²SCAN", "program": "dft", "energy_above_hull_meV_per_atom": 31, "magnetic_order": "ferromagnetic"}, "notes_on_the_results": {"notes": ["The free electrons' plasma energy is 5.47 eV (5.5 across c and 5.4 along c). The mean ε₁ first rises through zero at 10.18 eV, but with an ε₂ of 2.6 that is too damped to count as a plasmon. With such a loss a zero counts only if its width is under a fifth of its energy, and this one's width is more than that energy. The mean ε has no plasmon up to 24 eV.", "The mean ε₂ of the transitions between bands is already over 1 at 0.3 eV, the lowest energy that is looked at, so no onset is given.", "At 633 nm, depending on the polarisation, it reflects 65% across c and 67% along c, a contrast of 2 points.", "The absorption of a small sphere of it in water has no strong, clear peak between 0.5 and 5 eV, but rises to 97 μm² per μm³ by 5 eV. The sphere's plasmon needs ε₁ near −3.5 and a small ε₂."]}, "run_times": {"this_property": ["r²SCAN single point with independent-particle optics (8 atoms, 882 k-points, 441-point k-mesh for the optics, 149 bands, k·p interpolation between the k-points, spin-polarised): 4.2 min on 4 vCPUs (Intel Xeon)."]}}